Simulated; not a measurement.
{"formula": "Sc2CrRh5B2", "space_group": "P4/mbm", "property": "Bader charges", "method": {"name": "r²SCAN, with Bader's analysis of the density", "program": "our DFT code", "known_error": "In our tests on over 100 crystals, our DFT code's and VASP's mean charges of an element differed by 0.01 e in the median, and by about 0.3 e at most, in perchlorates, where our DFT code's match a calculation with all the electrons."}, "notes": ["Sites are numbered by element in the order of the structure's list, and are given only where an element's atoms differ by 0.05 e or more.", "A Bader charge is not an oxidation state: in a salt it's usually smaller, and in an alloy it also counts how the atoms share the space.", "Our own script averages the atoms' charges, and gives any maximum of the density on a bond between two like atoms of a non-metal or metalloid to those atoms.", "Electrons between the atoms, as in an electride, count as an atom's unless the density has a maximum there.", "The remaining notes are on the crystal's structure and ground state.", "r²SCAN can give a metal moments that are too large, or that the real one lacks, and can choose the wrong order."], "caution": "The crystal's structure or ground state is in some doubt; see the notes after the results.", "structure": {"cell": {"a": 9.343, "c": 3.043}, "sites": [["Sc", "4g", 0.176, 0.676, 0], ["Cr", "2a", 0, 0, 0], ["Rh", "2c", 0, 0.5, 0.5], ["Rh", "8j", 0.0709, 0.22, 0.5], ["B", "4g", 0.3758, 0.8758, 0]], "relaxed_in": "r²SCAN", "starting_structure": "a measured one from the Crystallography Open Database"}, "values": {"mean_charges_e": {"Sc": 1.65, "Cr": 0.82, "Rh": -0.79, "B": -0.09}, "charges_of_unlike_sites_e": {"Rh1": -0.59, "Rh2": -0.84}, "mean_basin_volumes_Å3": {"Sc": 9.9, "Cr": 11.1, "Rh": 17.5, "B": 7.4}}, "ground_state": {"method": "r²SCAN", "program": "our DFT code", "energy_above_hull_meV_per_atom": 0, "magnetic_order": "antiferromagnetic"}, "notes_on_the_results": {"notes": ["The remaining notes are on the crystal's structure and ground state.", "A non-collinear magnetic order, of which none was calculated, is likely to be lower."]}, "run_times": {"this_property": ["Our DFT code, r²SCAN single point with Bader charges (40 atoms, 160 k-points, spin-polarised): 4.6 min on 16 vCPUs (AMD EPYC)."]}}